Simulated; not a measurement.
{"formula": "TiRuIr6", "space_group": "P4/mmm", "property": "plasma frequency and Fermi velocity", "method": {"name": "r²SCAN", "program": "The DFT code and BoltzTraP2 26.3.1", "known_error": "In our tests on 28 metals, its plasma frequencies missed the measured ones by 13% in the median and were mostly too high, most of all in the magnets Fe and FeSn, at 1.7 and 2.6 times the measured."}, "notes": ["BoltzTraP2 interpolated the bands from 440 irreducible k-points. The sums over the Fermi surface are at 300 K, without spin–orbit coupling. The plasma frequency is Drude's, unscreened. All electrons are taken to have one mean free path λ, which isn't calculated. Correlations that make electrons heavier are left out."], "values": {"plasma_frequency_eV": 5.68, "rms_fermi_velocity_1e5_m_per_s": 4.81, "resistivity_times_mean_free_path_1e-16_ohm_m2": 7.77, "lowest_plasma_frequency_eV": 5.62, "highest_plasma_frequency_eV": 5.71, "resistivity_times_mean_free_path_along_best_axis_1e-16_ohm_m2": 7.76, "resistivity_times_mean_free_path_along_worst_axis_1e-16_ohm_m2": 7.8}, "structure": {"cell": {"a": 5.433, "c": 3.845}, "sites": [["Ti", "1a", 0, 0, 0], ["Ru", "1c", 0.5, 0.5, 0], ["Ir", "2f", 0, 0.5, 0], ["Ir", "4k", 0.2538, 0.2538, 0.5]], "relaxed_in": "r²SCAN", "starting_structure": "a calculated one from the Alexandria database"}, "ground_state": {"method": "r²SCAN", "program": "dft", "energy_above_hull_meV_per_atom": 39, "magnetic_order": "none"}, "notes_on_the_results": {"notes": ["The plasma frequency is 5.71 eV in the ab plane and 5.62 along c, with a root mean square of 5.68. On their own k-mesh, these sums have 0.76 states per eV and atom at the Fermi level.", "The resistivity times λ is 7.76 × 10⁻¹⁶ Ω m² in the ab plane and 7.80 along c, with a harmonic mean of 7.77."]}, "run_times": {"this_property": ["r²SCAN single point with band energies, 2 runs (8 atoms, 350 k-points): 16 s (bands at 80 k-points) and 18 s (bands at 180 k-points) on 4 vCPUs (AMD EPYC).", "r²SCAN single point with band energies, 3 runs (8 atoms, 350 k-points): from 10 s (bands at 320 k-points) to 22 s (bands at 440 k-points) on 16 vCPUs, summing to 44 s.", "BoltzTraP2, band interpolation and Boltzmann transport, 3 runs (8 atoms): from 7 s (10 bands, 80 irreducible k-points) to 8 s (11 bands, 440 irreducible k-points) on 4 vCPUs (AMD EPYC), summing to 23 s.", "Together these used 16 vCPU-minutes."]}}